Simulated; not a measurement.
{"formula": "SrTaSbO6", "space_group": "P-31c", "property": "effective masses", "method": {"name": "r²SCAN without spin–orbit coupling or phonons, as the bare bands' conductivity masses, averaged over each edge's carriers at 300 K", "program": "The DFT code and BoltzTraP2 26.3.1"}, "notes": ["A carrier's mass is the harmonic mean over directions.", "The distance to the next band is the least at one k-point, among the states within 0.1 eV of the edge.", "Values are capped at 50 mₑ. A heavier mass is only rough, and the interpolation's noise can make it far too light.", "The remaining notes are on the crystal's structure and ground state.", "In a wide-gap oxide of Ti, V, Nb, Ta, Mo or W, the gap in r²SCAN is typically 0 to 15% below the measured edge of absorption, by our tests."], "caution": "Some of these results are doubtful; see the notes after them.", "values": {"electron_mass_mₑ": 0.84, "electron_masses_by_direction_mₑ": {"in the ab plane": 0.56, "along c": "over 50"}, "electron_density_of_states_mass_mₑ": 2.3, "effective_density_of_conduction_states_at_300_K_per_cm3": 8.9e+19, "conduction_bottom_at": "Γ", "distance_to_the_next_conduction_band_eV": 0.0, "hole_mass_mₑ": 7.0, "hole_masses_by_direction_mₑ": {"in the ab plane": 7.0, "along c": 6.9}, "hole_density_of_states_mass_mₑ": 12, "effective_density_of_valence_states_at_300_K_per_cm3": 1e+21, "valence_top_at": "M", "distance_to_the_next_valence_band_eV": 0.0}, "structure": {"cell": {"a": 5.327, "c": 10.644}, "sites": [["Sr", "2b", 0, 0, 0], ["Ta", "2c", "1/3", "2/3", 0.25], ["Sb", "2d", "2/3", "1/3", 0.25], ["O", "12i", -0.0009, 0.3811, 0.1468]], "relaxed_in": "r²SCAN", "starting_structure": "a calculated one from the Alexandria database"}, "ground_state": {"method": "r²SCAN", "program": "dft", "energy_above_hull_meV_per_atom": 54, "magnetic_order": "none"}, "notes_on_the_results": {"notes": ["Electrons, whose edge lies at Γ: 0.56 mₑ in the ab plane and 110 along c, with a harmonic mean of 0.84. Their density-of-states mass, with all bands and valleys, is 2.33 mₑ. Two bands meet at the edge."], "on_the_method": {"known_error": "We have no test on bands as narrow as its holes', whose masses depend strongly on the functional, and whose real carriers often hop as small polarons, while in our tests the electrons' masses of 12 semiconductors were 8% off HSE06's."}}, "run_times": {"this_property": ["r²SCAN single point with band energies (18 atoms, 48 k-points, bands at 35 k-points): 19 s on 4 vCPUs (AMD EPYC).", "r²SCAN single point with band energies, 4 runs (18 atoms, 48 k-points): from 10 s (bands at 169 k-points) to 33 s (bands at 320 k-points) on 16 vCPUs (AMD EPYC), summing to 75 s.", "BoltzTraP2, band interpolation and Boltzmann transport (18 atoms, 11 bands, 378 irreducible k-points): 7 s on 4 vCPUs (AMD EPYC).", "Together these used 22 vCPU-minutes."]}}